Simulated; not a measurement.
{"formula": "ScPSe4", "space_group": "P-1", "property": "refractive index and optical absorption", "method": {"name": "r²SCAN+rVV10 by independent particles, moved to HSE06's gap, without excitons, local fields, phonons or spin–orbit coupling", "program": "dft", "known_error": "In our tests on 54 crystals with direct gaps over 1.2 eV, it missed the refractive index measured below the gap by 3% on average, while Abbe numbers were about a quarter too high, and absorption near the edge was often only half the measured."}, "notes": ["Local fields would lower the index and the absorption most for light polarised perpendicular to its layers. In our tests on four layered semiconductors, that index less the one within the layers was 0.2 to 0.6 too high, so a large birefringence may be half the real one, and a small one many times too small or of the wrong sign.", "The onsets share the error of HSE06's gap. In our tests on 150 semiconductors to which it gave 1 to 4 eV, HSE06 missed the measured gap by 0.3 eV on average, and was up to about 1 eV too narrow in ionic ones.", "The remaining notes are on the crystal's structure and ground state.", "The gap in r²SCAN+rVV10 is typically 20 to 30% too narrow, by our tests."], "caution": "Some of these results are doubtful; see the notes after them.", "values": {"refractive_index_at_long_wavelengths": 2.68, "electronic_permittivity": 7.2, "refractive_index_at_589_nm": 3.02, "refractive_index_at_589_nm_by_polarisation": {"at 28° from c": 2.76, "at 23° from b": 3.02, "nearly perpendicular to the bc plane": 3.27}, "birefringence_at_long_wavelengths": 0.321, "birefringence_at_589_nm": 0.504, "abbe_number": null, "onset_of_direct_absorption_at_1_per_μm_eV": 1.94, "onset_above_band_gap_eV": 0.2, "onset_of_direct_absorption_at_10_per_μm_eV": 2.87, "direct_absorption_at_589_nm_per_μm": 1.2, "efficiency_of_an_ideal_solar_cell_0.5_μm_thick_by_direct_absorption_percent": 20.4}, "structure": {"cell": {"a": 6.527, "b": 6.796, "c": 6.942, "alpha": 84.5, "beta": 88.75, "gamma": 80.76}, "sites": [["Sc", "2i", 0.2047, 0.1929, 0.0652], ["P", "2i", 0.3113, 0.7704, 0.8079], ["Se", "2i", 0.0732, 0.0416, 0.7411], ["Se", "2i", 0.1122, 0.54, 0.7774], ["Se", "2i", 0.4127, 0.2597, 0.3739], ["Se", "2i", 0.4082, 0.7809, 0.1107]], "relaxed_in": "r²SCAN+rVV10", "starting_structure": "a calculated one from the Alexandria database"}, "ground_state": {"method": "r²SCAN+rVV10", "program": "dft", "energy_above_hull_meV_per_atom": 0, "magnetic_order": "none"}, "notes_on_the_results": {"notes": ["Every transition is moved up by 0.54 eV, which makes the least direct gap 1.82 eV, as in HSE06. The band gap in HSE06 is 1.74 eV, and without phonons nothing is absorbed between the two.", "The transition across r²SCAN+rVV10's least direct gap, at Γ, is forbidden or nearly so: its Kane energy 2|p|²/m is under 0.01 eV. The first transition at that point whose mean Kane energy is 1 eV or more lies 1.40 eV higher.", "Some polarisation reaches 1 per μm at 1.87 eV, and at 2.36 eV all of them do, a spread of 0.49 eV. The first polarisation lies at 33° from a and the last at 26° from c, 89° apart.", "Up to 9 eV, the mean ε₂, smoothed, has a peak of 9.5 at 5.3 eV.", "Light of 589 nm lies above the direct gap, so the index there is the real part of a complex one, which we haven't tested and which can change fast with the wavelength. The mean index rises by 0.1840 from 656 to 486 nm, for an Abbe number of 11.0, which doesn't count, since the crystal absorbs at or near those wavelengths.", "Sunlight (AM1.5G) offers 21.3 mA/cm² above the band gap of 1.74 eV, of which a film 500 nm thick on a mirror, with no reflection at its front, absorbs 15.5 by direct transitions. With only the radiative loss of a perfect absorber with that gap, a film's efficiency would be 20.4%."]}, "run_times": {"this_property": ["HSE06 single point with band energies (12 atoms, 48 k-points, bands at 4 k-points): 45 s on 16 vCPUs (AMD EPYC).", "r²SCAN+rVV10 single point with independent-particle optics, 2 runs (12 atoms, 60 k-points): 18 s (1 k-point for the optics, 29 empty bands) and 2.8 min (66 empty bands) on 16 vCPUs (AMD EPYC).", "Together these used 62 vCPU-minutes."]}}